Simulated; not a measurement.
{"formula": "Ba2AlSnTe5", "space_group": "Cmc2_1", "property": "relaxed structure and formation energy", "method": {"name": "r²SCAN+rVV10", "program": "dft"}, "notes": ["A learned potential took the relaxation's first steps, and DFT finished it. No distortion of lower symmetry was looked for, except any that an order of spins or orbitals brings, so the crystal may be unstable against one.", "The values with spin–orbit coupling rest on a further run, with no atom moved. All the others leave it out.", "The hull is built from a list of measured and predicted phases of these elements, in the same method. Most of those were relaxed by a learned potential and then loosely by DFT, which in a few left the potential's cell as it was.", "The states at the Fermi level are averaged over about 0.1 eV.", "A label such as Ba1 counts that element's sites, in the structure's order.", "The formation energy is relative to bcc Ba, fcc Al, grey Sn and trigonal Te.", "Our list of phases has no other structure of this formula, so none was compared."], "structure": {"cell": {"a": 4.519, "b": 20.685, "c": 13.567}, "sites": [["Ba", "4a", 0, 0.1114, 0], ["Ba", "4a", 0, 0.1232, 0.3781], ["Al", "4a", 0, 0.4311, 0.2409], ["Sn", "4a", 0, 0.2194, 0.6578], ["Te", "4a", 0, 0.0504, 0.6347], ["Te", "4a", 0, 0.2798, 0.0102], ["Te", "4a", 0, 0.3102, 0.3109], ["Te", "4a", 0, 0.3567, 0.6866], ["Te", "4a", 0, 0.498, 0.4019]], "relaxed_in": "r²SCAN+rVV10", "before_relaxation": {"source": "a calculated one from the Alexandria database", "space_group": "Cmc2_1", "cell": {"a": 4.502, "b": 21.27, "c": 13.815}, "sites": [["Ba", "4a", 0, 0.1108, 0], ["Ba", "4a", 0, 0.1215, 0.377], ["Al", "4a", 0, 0.4316, 0.2374], ["Sn", "4a", 0, 0.2201, 0.6539], ["Te", "4a", 0, 0.0498, 0.6299], ["Te", "4a", 0, 0.2772, 0.0041], ["Te", "4a", 0, 0.314, 0.3082], ["Te", "4a", 0, 0.3553, 0.6862], ["Te", "4a", 0, 0.4969, 0.3976]]}}, "values": {"formation_energy_eV_per_atom": -1.155, "energy_above_hull_meV_per_atom": 36, "cohesive_energy_eV_per_atom": 3.84, "band_gap_eV": 0.0, "states_at_fermi_level_per_eV_per_atom": 0.35, "unenhanced_sommerfeld_coefficient_mJ_per_K2_per_mol_of_atoms": 0.82, "density_g_per_cm3": 5.54, "volume_Å3_per_atom": 35.23, "magnetic_order": "none", "formation_energy_with_spin_orbit_eV_per_atom": -1.149, "band_gap_with_spin_orbit_eV": 0.0, "states_at_fermi_level_with_spin_orbit_per_eV_per_atom": 0.38, "dimensions_of_bonding": 3, "is_polar": true, "nearest_neighbours_Å": {"Al–Te": 2.58, "Sn–Te": 2.87, "Ba–Te": 3.45}, "neighbours": {"Ba1 and Ba2": "8 Te at 3.45 to 3.97 Å", "Al": "4 Te (1 at 2.58, 1 at 2.68 and 2 at 2.71 Å) [AlTe₄ tetrahedron, angles 102 to 113°]", "Sn": "6 Te (5 at 2.87 to 3.13 and 1 at 3.51 Å)", "Te1": "2 Al at 2.71 Å (113° apart), 1 Sn at 3.51 Å and 2 Ba at 3.79 and 3.81 Å", "Te2": "2 Sn at 3.02 Å (97° apart) and 3 Ba (1 at 3.49 and 2 at 3.51 Å)", "Te3": "1 Al at 2.68 Å, 2 Sn at 3.13 Å and 3 Ba (2 at 3.78 and 1 at 3.97 Å)", "Te4": "1 Sn at 2.87 Å and 4 Ba (2 at 3.46 and 2 at 3.47 Å)", "Te5": "1 Al at 2.58 Å and 4 Ba (2 at 3.45 and 2 at 3.46 Å)"}, "lowest_mixture_of_other_formulas": [{"formula": "BaAl2Te4", "space_group": "P4/nbm", "share_of_atoms": 0.389, "formation_energy_eV_per_atom": -1.061, "structure_is_from": "the Materials Project"}, {"formula": "BaTe", "space_group": "Fm-3m", "share_of_atoms": 0.222, "formation_energy_eV_per_atom": -2.114, "structure_is_from": "the Materials Project"}, {"formula": "Ba2SnTe5", "space_group": "Pnma", "share_of_atoms": 0.222, "formation_energy_eV_per_atom": -1.176, "structure_is_from": "the Materials Project"}, {"formula": "SnTe", "space_group": "Fm-3m", "share_of_atoms": 0.167, "formation_energy_eV_per_atom": -0.283, "structure_is_from": "the Materials Project"}], "energy_above_that_mixture_meV_per_atom": 36}, "notes_on_the_results": {"notes": ["Through its 8 Te, Ba1 shares faces with 3 Ba, edges with 3 Ba, 2 Al and 3 Sn, and corners with 4 Ba, 2 Al and 3 Sn. Through its 8 Te, Ba2 shares faces with 3 Ba and 1 Sn, edges with 3 Ba and 2 Sn, and corners with 4 Ba, 5 Al and 2 Sn. Through its 4 Te, Al shares edges with 2 Ba and 2 Sn, and corners with 7 Ba and 2 Al (Al–Te–Al 113°). Through its 6 Te, Sn shares a face with 1 Ba, edges with 5 Ba, 2 Al and 2 Sn, and corners with 5 Ba.", "No moments survive from a start with parallel spins."], "on_the_method": {"known_error": "On compounds with a large volume per atom in our tests, it missed measured formation enthalpies by 0.06 eV per atom and volumes by 1.7% on average. Its competing phases and elements may have used any of our builds. Put on one zero, their energies agreed within 0.13 meV per atom in nine of ten, but about one magnetic run in fifty ended in another state."}}, "run_times": {"relaxation_and_ground_state": ["The learned potential PET-MAD, first guess at the structure, which DFT may not use (18 atoms): 12 s on 4 vCPUs (Intel Xeon).", "r²SCAN+rVV10 single point (18 atoms, 20 k-points, spin-polarised): 55 s on 4 vCPUs (AMD EPYC).", "r²SCAN+rVV10 single point, 2 runs (18 atoms, 81 k-points, light settings): 20 s and 34 s (spin-polarised) on 16 vCPUs (Intel Xeon).", "r²SCAN+rVV10 relaxation, 2 runs (18 atoms): 82 s (144 k-points, 8 steps) and 88 s (81 k-points, 9 steps) on 16 vCPUs (Intel Xeon).", "r²SCAN+rVV10 single point with band energies (18 atoms, 80 k-points, bands at 98 k-points): 63 s on 16 vCPUs (Intel Xeon).", "r²SCAN+rVV10 single point with density of states (18 atoms, 60 k-points, 480-point k-mesh for the density of states): 75 s on 16 vCPUs (Intel Xeon).", "r²SCAN+rVV10+SOC single point with density of states (18 atoms, 60 k-points, 480-point k-mesh for the density of states): 2.2 min on 16 vCPUs (Intel Xeon).", "Together these used 2.3 vCPU-hours."]}}